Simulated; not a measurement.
{"formula": "NdTeF", "space_group": "P4/nmm", "property": "Bader charges", "method": {"name": "r²SCAN, with Bader's analysis of the density", "program": "our DFT code", "known_error": "In our tests on ten compounds of lanthanides with 4f in the core, our DFT code's charge on the lanthanide was 0.03 to 0.08 e higher than VASP's, and no other element's differed by more."}, "notes": ["A Bader charge is not an oxidation state: in a salt it's usually smaller, and in an alloy it also counts how the atoms share the space.", "Our own script averages the atoms' charges, and gives any maximum of the density on a bond between two like atoms of a non-metal or metalloid to those atoms.", "The values leave out spin–orbit coupling.", "The remaining notes are on the crystal's structure and ground state.", "Nd is calculated as trivalent, with its 4f electrons held in the core, so their moment and levels are left out. Its PAW file is pslibrary's, regenerated with an added f projector that was set by agreement with VASP.", "With spin–orbit coupling a gap in r²SCAN is usually too narrow, so it needn't be nearer the real one than the gap without.", "The ground state's values with spin–orbit coupling are our DFT code's without it, plus the changes that VASP finds in r²SCAN, since our DFT code can't add it with our PAW files that hold 4f electrons in the core."], "caution": "The crystal's structure or ground state is in some doubt; see the notes after the results.", "values": {"mean_charges_e": {"Nd": 1.98, "Te": -1.11, "F": -0.87}, "mean_basin_volumes_Å3": {"Nd": 18.6, "Te": 36.0, "F": 12.8}}, "structure": {"origin_choice": 2, "cell": {"a": 4.215, "c": 7.583}, "sites": [["Nd", "2c", 0.25, 0.25, 0.1963], ["Te", "2c", 0.25, 0.25, 0.6453], ["F", "2a", 0.75, 0.25, 0]], "relaxed_in": "r²SCAN", "starting_structure": "a calculated one from the Materials Project"}, "ground_state": {"method": "r²SCAN", "program": "our DFT code", "energy_above_hull_meV_per_atom": 46, "magnetic_order_without_4f_moments": "none"}, "notes_on_the_results": {"notes": ["The remaining notes are on the crystal's structure and ground state.", "The ground state's band edges weren't searched for again with spin–orbit coupling, so its gap with that may be too wide.", "At its size, the gap in r²SCAN is typically 20 to 40% too narrow, by our tests, and can be under half the real one."]}, "run_times": {"this_property": ["Our DFT code, r²SCAN single point with Bader charges (6 atoms, 294 k-points): 9 s on 4 vCPUs (AMD EPYC)."]}}